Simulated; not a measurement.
{"material": "amorphous SiO₂/largely crystalline HfO₂ with an oxide layer of La, at 3.6×10¹⁴ cations/cm²", "family": "thinner and thicker dipole layers between amorphous silica and largely crystalline hafnia", "design": {"dopant": "La", "codopant": null, "share": 50, "cations": 4}, "added_cations_1e14_per_cm2": {"La": 3.63}, "method": "Learned potentials made this structure. NEP89 quenched the two films, and PET-MAD relaxed them, and then, with every mass set to 25 u, melted the middle of the stack at 5000 K, held it at 3200 K for 4.5 ps, cooled it to 1400 K in 9 ps and then to 100 K, and relaxed it. r²SCAN at 500 eV (PAW, Γ point, dipole correction) then relaxed it for up to 12 steps, towards 0.12 eV/Å. Atoms tagged 0 stayed where the potentials put them, and those tagged 2 moved as one body. The undoped stacks' and crystalline oxides' values were calculated beforehand in the DFT code, with the same PAW files. A threshold shift is the vacuum step of a blank, which is the same stack with a layer of HfO₂, less this stack's. The blank's layer has as many cations as this one. What HSE06 adds to the blank is taken from a blank with eight. No cell was tested for whether bonds still join the silica to the hafnia.", "check_against_measurements": "At this dose the method failed its check. With La, Al and Y, mean shifts from the blank were 0.165 V off, where predicting no shift gives 0.166, though the three came out in the measured order. From the stack with no layer, which wasn't the check's zero, they were 0.05 V off. The measured values were interpolated or scaled from other doses, and the other elements and quantities are unchecked at this one. Measured with La alone, in other stacks: −55 mV for each 10¹⁴/cm² (Suarez-Segovia et al., IEEE Electron Device Letters), and −0.35 V from a cap of unknown dose (Sato et al., VLSI Symposium 2008).", "limits": "There is no silicon channel, gate metal or fixed charge, and the layer was put at the interface by hand. The potentials have no explicit long-range electrostatics. PET-MAD's energies favour large dipoles more than r²SCAN's do, so it probably exaggerates differences between layers. The slab's free faces can set its gap. The melt's height is fixed by an assumed volume for each oxide, which the added thickness mostly repeats.", "note": "This is one small glass. Its step scatters from glass to glass by 0.6 to 1.2 V, depending on the layer, so only the mean of many is a prediction. A state's shares are as the DFT code divides it among the atoms, and another division would give other shares.", "zero_of_the_shifts": "The blank only adds HfO₂ to HfO₂, which should shift nothing, yet its vacuum step lies 0.21 ± 0.05 V from that of the stack with no layer, for an unknown cause. So the zero of these shifts is unsure by about that much, and those from the blank were mostly more negative than the measured ones.", "threshold_shift_of_all_cells_V": {"mean": -0.358, "standard_error": 0.069, "cells": 128, "mean_from_the_stack_with_no_layer": -0.145}, "r2SCAN": {"vacuum_step_hafnia_less_silica_eV": -0.199, "slab_gap_eV": 4.303, "highest_filled_state_shares": {"O": 0.95, "Si": 0.0, "Hf": 0.05, "La": 0.0}, "lowest_empty_state_shares": {"O": 0.44, "Si": 0.01, "Hf": 0.5, "La": 0.05}, "threshold_shift_V": -0.315, "largest_force_left_eV_per_angstrom": 0.112, "dopants": {"La": {"effective_coordination_number": 5.54, "oxygen_bond_angstrom": 2.416, "share_of_its_oxygens_on_Si": 0.52, "share_of_its_oxygens_on_Hf": 0.67}}, "Si_O_Si_bridges": 43, "oxygens_on_one_Si": 11, "O_O_bonds": 0}, "structure_from_the_learned_potentials": {"cell_angstrom": [10.5, 10.5, 28.0], "elements": "O O O Si O O Si O O Si Si Si O O Si Si O Si O Si O Si Si Si O O Si O Si O O O Si Si O O Si O O Si O O Si O O O O O O O O O O Si O Si Si O O Si O O O O O O O O Si O O O O Hf Hf O O O O O O O O Hf Hf O O Hf O O O Hf O O O O Hf Hf O O O O Hf O Hf O O O Hf O Hf Hf O O O O O Hf Hf Hf O O O Hf Hf O O Hf O Hf O O O Hf O Hf O O O O Hf O Hf O O O O La La La La O O O", "tags": "0110111100111100010000100000110111010111101111010000110011100111100010102121122122212112121111111122221112222122121112211221221112222211211222111111111111", "positions_angstrom": [[9.99, 1.163, 5.342], [8.082, 0.653, 13.356], [4.276, 3.49, 13.944], [6.334, 0.602, 7.132], [10.02, 8.346, 9.355], [9.446, 4.681, 12.03], [8.577, 3.447, 11.571], [1.345, 6.875, 10.734], [8.33, 4.993, 7.835], [7.31, 4.896, 9.099], [0.802, 3.309, 8.814], [6.112, 9.29, 9.278], [0.098, 0.148, 13.232], [1.33, 2.557, 10.162], [10.016, 8.405, 7.723], [2.273, 7.023, 6.952], [2.165, 5.665, 6.054], [7.092, 6.778, 11.599], [5.89, 4.426, 8.419], [10.462, 2.546, 6.132], [2.137, 4.033, 8.124], [7.879, 7.685, 5.909], [4.146, 2.054, 13.178], [8.198, 4.75, 6.218], [9.816, 9.944, 7.222], [5.176, 10.099, 6.58], [4.969, 8.501, 6.802], [7.59, 0.715, 6.114], [0.473, 9.324, 14.208], [6.94, 6.047, 10.143], [8.616, 7.689, 7.347], [1.974, 9.159, 14.949], [2.252, 3.292, 11.322], [8.858, 8.622, 10.463], [2.608, 6.528, 8.478], [7.922, 3.699, 10.079], [9.007, 10.452, 5.897], [5.59, 1.364, 13.098], [3.562, 2.355, 11.664], [9.361, 0.602, 12.328], [5.646, 7.627, 11.712], [3.49, 7.952, 6.358], [7.038, 1.847, 13.625], [1.714, 3.763, 12.762], [9.438, 2.048, 11.599], [4.799, 5.948, 14.936], [8.546, 9.016, 5.146], [0.798, 8.42, 12.701], [6.987, 0.029, 8.497], [0.841, 7.789, 7.002], [8.214, 6.169, 5.375], [1.482, 3.083, 5.771], [7.414, 8.482, 9.737], [4.725, 9.004, 11.828], [6.249, 7.796, 6.064], [5.566, 3.624, 7.02], [1.785, 5.721, 9.668], [6.863, 5.808, 12.846], [2.697, 6.78, 12.925], [2.477, 4.132, 6.539], [10.492, 2.224, 7.714], [7.401, 3.16, 12.719], [5.363, 9.893, 10.592], [3.2, 8.755, 11.273], [7.064, 2.364, 15.163], [5.664, 2.043, 7.332], [4.088, 3.887, 6.392], [4.992, 8.235, 8.391], [2.043, 7.817, 11.888], [6.736, 4.058, 5.971], [0.372, 4.845, 9.357], [9.41, 3.754, 5.788], [3.558, 0.402, 20.841], [8.871, 10.441, 18.766], [2.146, 5.659, 21.326], [6.84, 3.85, 17.282], [1.422, 7.368, 17.091], [8.767, 2.16, 22.805], [8.769, 9.156, 22.806], [9.71, 5.87, 18.139], [1.031, 0.409, 21.04], [6.282, 3.91, 21.041], [0.709, 9.16, 22.852], [6.455, 1.834, 17.195], [10.062, 0.408, 22.433], [5.302, 0.435, 16.354], [7.39, 7.032, 16.553], [2.147, 9.159, 21.326], [8.13, 0.654, 17.045], [8.768, 5.66, 22.808], [1.974, 5.33, 15.066], [9.908, 1.623, 16.351], [7.633, 2.07, 19.151], [10.462, 10.237, 15.638], [9.596, 3.208, 17.456], [8.566, 7.513, 11.653], [0.623, 6.954, 18.871], [3.923, 9.98, 15.232], [8.81, 7.403, 20.848], [3.517, 9.157, 22.799], [8.81, 0.404, 20.849], [0.708, 2.16, 22.853], [3.341, 6.44, 16.168], [1.992, 5.516, 19.219], [2.248, 3.341, 14.925], [6.283, 0.411, 21.04], [3.557, 3.906, 20.842], [1.029, 3.909, 21.038], [4.81, 7.409, 22.427], [0.467, 2.627, 15.057], [7.398, 9.16, 21.333], [2.145, 2.16, 21.325], [7.354, 9.222, 19.202], [5.956, 2.159, 22.854], [4.092, 8.289, 16.386], [3.149, 1.295, 14.205], [0.157, 0.67, 17.976], [4.81, 0.408, 22.426], [10.062, 3.908, 22.432], [8.329, 4.03, 18.661], [2.772, 4.715, 10.581], [1.032, 7.408, 21.039], [6.283, 7.41, 21.042], [3.468, 3.953, 18.587], [4.81, 3.909, 22.426], [5.957, 5.658, 22.854], [10.045, 8.013, 14.762], [9.312, 7.036, 16.402], [4.786, 2.195, 18.467], [7.397, 2.16, 21.332], [3.515, 2.157, 22.796], [3.517, 5.66, 22.797], [0.71, 5.658, 22.852], [10.062, 7.408, 22.432], [2.295, 2.22, 19.217], [1.218, 9.496, 17.091], [3.559, 7.405, 20.841], [7.254, 5.682, 19.271], [2.193, 9.379, 19.074], [8.807, 3.907, 20.849], [7.398, 5.66, 21.334], [5.957, 9.161, 22.854], [3.368, 0.7, 18.705], [4.279, 5.678, 17.797], [9.222, 5.485, 15.236], [9.098, 10.043, 11.133], [4.639, 9.42, 13.373], [6.956, 4.936, 15.133], [6.016, 7.369, 18.388], [4.433, 5.46, 12.697], [0.199, 5.88, 13.407], [9.956, 8.67, 18.132], [2.882, 3.509, 16.806], [2.72, 0.332, 16.864]]}, "structure_after_r2SCAN": {"cell_angstrom": [10.5, 10.5, 28.0], "elements": "O O O Si O O Si O O Si Si Si O O Si Si O Si O Si O Si Si Si O O Si O Si O O O Si Si O O Si O O Si O O Si O O O O O O O O O O Si O Si Si O O Si O O O O O O O O Si O O O O Hf Hf O O O O O O O O Hf Hf O O Hf O O O Hf O O O O Hf Hf O O O O Hf O Hf O O O Hf O Hf Hf O O O O O Hf Hf Hf O O O Hf Hf O O Hf O Hf O O O Hf O Hf O O O O Hf O Hf O O O O La La La La O O O", "tags": "0110111100111100010000100000110111010111101111010000110011100111100010102121122122212112121111111122221112222122121112211221221112222211211222111111111111", "positions_angstrom": [[9.99, 1.163, 5.342], [8.221, 0.704, 13.324], [4.377, 3.433, 13.706], [6.334, 0.602, 7.132], [10.025, 8.335, 9.351], [9.412, 4.707, 11.853], [8.564, 3.445, 11.479], [1.354, 6.751, 10.685], [8.33, 4.993, 7.835], [7.31, 4.896, 9.099], [0.793, 3.266, 8.786], [6.11, 9.29, 9.261], [0.197, 0.147, 12.962], [1.364, 2.446, 10.055], [10.016, 8.405, 7.723], [2.273, 7.023, 6.952], [2.165, 5.665, 6.054], [7.062, 6.792, 11.54], [5.89, 4.426, 8.419], [10.462, 2.546, 6.132], [2.137, 4.033, 8.124], [7.879, 7.685, 5.909], [4.228, 1.995, 12.969], [8.198, 4.75, 6.218], [9.816, 9.944, 7.222], [5.176, 10.099, 6.58], [4.969, 8.501, 6.802], [7.59, 0.715, 6.114], [0.394, 9.276, 13.946], [6.951, 6.079, 10.079], [8.616, 7.689, 7.347], [1.883, 9.12, 14.71], [2.307, 3.18, 11.178], [8.833, 8.622, 10.43], [2.608, 6.528, 8.478], [7.846, 3.652, 10.023], [9.007, 10.452, 5.897], [5.658, 1.262, 12.841], [3.626, 2.255, 11.457], [9.406, 0.635, 12.176], [5.622, 7.638, 11.629], [3.49, 7.952, 6.358], [7.039, 1.795, 13.482], [1.735, 3.644, 12.59], [9.448, 2.07, 11.442], [4.703, 5.917, 14.704], [8.546, 9.016, 5.146], [0.726, 8.4, 12.456], [6.987, 0.029, 8.497], [0.841, 7.789, 7.002], [8.214, 6.169, 5.375], [1.482, 3.083, 5.771], [7.407, 8.464, 9.679], [4.68, 8.993, 11.74], [6.249, 7.796, 6.064], [5.566, 3.624, 7.02], [1.786, 5.629, 9.597], [6.786, 5.749, 12.703], [2.678, 6.832, 12.884], [2.477, 4.132, 6.539], [10.492, 2.224, 7.714], [7.436, 3.142, 12.658], [5.349, 9.914, 10.549], [3.185, 8.703, 11.125], [6.92, 2.23, 15.027], [5.664, 2.043, 7.332], [4.088, 3.887, 6.392], [4.992, 8.235, 8.391], [2.027, 7.784, 11.769], [6.736, 4.058, 5.971], [0.344, 4.776, 9.325], [9.41, 3.754, 5.788], [3.411, 0.33, 20.479], [8.702, 10.35, 18.426], [1.998, 5.587, 20.964], [6.625, 3.813, 17.078], [1.253, 7.317, 16.761], [8.619, 2.088, 22.443], [8.621, 9.084, 22.444], [9.553, 5.785, 17.815], [0.883, 0.337, 20.678], [6.134, 3.838, 20.679], [0.561, 9.088, 22.49], [6.317, 1.809, 17.083], [9.915, 0.336, 22.071], [4.938, 0.329, 16.633], [7.235, 6.999, 16.243], [1.999, 9.087, 20.964], [7.883, 0.492, 16.743], [8.62, 5.588, 22.446], [1.886, 5.16, 14.856], [9.619, 1.519, 15.943], [7.532, 1.994, 18.817], [10.27, 10.136, 15.314], [9.265, 3.152, 16.945], [8.521, 7.542, 11.636], [0.48, 6.872, 18.538], [3.76, 9.93, 15.116], [8.662, 7.331, 20.486], [3.369, 9.085, 22.437], [8.663, 0.332, 20.487], [0.56, 2.088, 22.491], [3.195, 6.386, 15.872], [1.822, 5.437, 18.866], [2.183, 3.16, 14.691], [6.135, 0.339, 20.678], [3.409, 3.834, 20.48], [0.881, 3.837, 20.676], [4.662, 7.337, 22.065], [0.404, 2.468, 14.799], [7.251, 9.088, 20.971], [1.997, 2.088, 20.963], [7.172, 9.142, 18.864], [5.808, 2.087, 22.492], [3.978, 8.233, 16.18], [3.205, 1.257, 13.987], [-0.092, 0.642, 17.598], [4.662, 0.336, 22.064], [9.915, 3.836, 22.07], [8.223, 4.029, 18.33], [2.804, 4.624, 10.468], [0.884, 7.336, 20.677], [6.136, 7.338, 20.68], [3.356, 3.859, 18.294], [4.662, 3.837, 22.064], [5.809, 5.586, 22.492], [9.958, 7.942, 14.455], [9.148, 7.027, 16.104], [4.716, 2.258, 18.369], [7.249, 2.088, 20.97], [3.367, 2.085, 22.434], [3.369, 5.588, 22.435], [0.562, 5.586, 22.49], [9.914, 7.336, 22.07], [2.194, 2.132, 18.852], [1.032, 9.475, 16.834], [3.411, 7.333, 20.479], [7.108, 5.63, 18.924], [2.06, 9.337, 18.71], [8.66, 3.835, 20.487], [7.25, 5.588, 20.972], [5.809, 9.089, 22.492], [3.362, 0.651, 18.296], [4.087, 5.632, 17.486], [9.099, 5.462, 14.976], [8.993, 10.084, 11.024], [4.567, 9.417, 13.274], [6.835, 4.841, 14.944], [5.812, 7.335, 18.063], [4.367, 5.435, 12.498], [0.185, 5.845, 13.257], [9.786, 8.59, 17.823], [2.929, 3.277, 16.497], [2.45, 0.352, 16.533]]}, "run_times": ["melt and quench of 2 cells with the learned potential PET-MAD, 64 runs (154 atoms): 1,943 to 4,357 s each on 4 vCPUs (AMD EPYC, Intel Xeon).", "r²SCAN relaxation, 128 runs (154 atoms): 103 to 865 s each on 16 vCPUs (AMD EPYC, Intel Xeon).", "HSE06 single point, 4 runs (154 atoms): 361 to 417 s each on 16 vCPUs (AMD EPYC)."]}